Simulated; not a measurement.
{"formula": "InGaO3", "space_group": "P6_3/mmc", "property": "point defect", "of": {"defect": "Cl on O's site", "site": ["O", "4f", "1/3", "2/3", 0.0875]}, "method": {"name": "r²SCAN supercell at one k-point, searched from several starting structures in PBEsol, relaxed in VASP, given its energies by single points in our DFT code, corrected for its size, and set against HSE06's band edges, with VASP's changes of energy in a larger supercell of 190 atoms", "program": "VASP 6.6.1 for the supercells' structures, with our DFT code for their energies, our DFT code for the band edges and the permittivity, and pydefect 0.10.1 for the correction", "known_error": "Twenty donors' levels were 0.15 eV from measured ones on average, but the seven deeper than 0.1 eV were 0.4 off and the worst 1.4; formation energies were 0.5 eV off for Schottky and Frenkel pairs, nearly all in halides, and a like calculation of neutral oxygen vacancies was 0.8 eV off; those tests had no larger supercell. All those tests but the oxygen vacancies' had VASP's energies for the supercells, and not our DFT code's. The cells weren't relaxed again in our DFT code, which would usually change the energies only slightly."}, "notes": ["Only the nearest neighbours are listed, so longer bonds may be left out. An element's sites are numbered in the order in which the structure lists them. HSE06 often makes so wide a gap too narrow, by a few tenths of an eV or, in the widest, by over 2 eV, so levels may lie further from one edge or both than is given, and one just inside the true gap may be missed. The edges' error also passes into the formation energies of charged states, and of those with a shallow or localised carrier.", "The remaining notes are on the crystal's structure and ground state.", "The gap of an oxide of Zn, Cd, In or tetravalent Sn in r²SCAN is often half the real one."], "caution": "Some of these results are doubtful; see the notes after them.", "structure": {"cell": {"a": 3.321, "c": 12.045}, "sites": [["In", "2a", 0, 0, 0], ["Ga", "2c", "1/3", "2/3", 0.25], ["O", "2b", 0, 0, 0.25], ["O", "4f", "1/3", "2/3", 0.0875]], "relaxed_in": "r²SCAN", "starting_structure": "a measured one from the Crystallography Open Database"}, "values": {"host_band_gap_eV": 3.28, "stable_charges": [1, 0], "further_charges_may_be_stable": true, "transition_levels": [{"charges": "+1/0", "above_valence_band_eV": 3.25, "below_conduction_band_eV": 0.02, "kind": "shallow donor"}], "formation_energy_with_fermi_level_at_valence_band_top_eV": {"+1": -0.97, "0": 2.28}, "formation_energy_with_fermi_level_in_mid_gap_eV": 0.67, "growth_for_these_energies": {"favours_the_defect": "most", "chemical_potentials_from_elements_at_0_K_eV": {"Cl": -1.85, "O": -3.0}, "in_equilibrium_with": ["solid Ga₂O₃ from the Materials Project", "solid In₇Cl₉ from the Materials Project", "solid InOCl from the Materials Project"]}}, "ground_state": {"method": "r²SCAN", "program": "our DFT code", "energy_above_hull_meV_per_atom": 0, "magnetic_order": "none"}, "notes_on_the_results": {"notes": ["Charges from +1 to −1 were calculated, in a supercell of 90 atoms whose images lie 10.0 Å apart. There, at one mean-value k-point, away from Γ, VASP relaxed 21 defect structures with PBEsol, and then, with r²SCAN, the best at each charge that the defect held. A relaxation stops, often at its first step in the second functional, once it is predicted to gain under 4 meV more in the first or 8 meV in the second, and that gain is counted. One that runs out of steps may have up to 50 meV left. The size correction (after Kumagai and Oba) uses a static permittivity of 9.6 to 16.1 by axis. Each of two sites of O had its own search through the charges. The numbers here are for the site O2, on which the defect costs least in r²SCAN, to within 0.05 eV, at a charge of +1.", "Aligned by the mean electrostatic potential, HSE06's valence-band top lies 0.80 eV below r²SCAN's, and its conduction-band bottom 0.25 eV above r²SCAN's, whose gap is 2.22 eV with the supercell's settings. Unless it is said below, a deep level stays put while those edges move, so its depth changes by that edge's shift.", "The formation energies and levels are from single points in our DFT code with r²SCAN, at the same k-point, on the structures that VASP relaxed: the perfect cell's and the defect's at a charge of +1. The elements' energies are our DFT code's too, as the chemical potentials are. The structures, the spins, the orbitals that decide which states count, the band masses and the changes in the larger supercell are VASP's. So are r²SCAN's own gap and band edges above. Any other structure's energy is VASP's, plus the two codes' difference at the nearest of those charges.", "With r²SCAN, VASP also relaxed the states that are stable or nearly so in a larger supercell, of 190 atoms whose images lie 13.8 Å apart, and corrected them likewise. That changed their energies by −0.13 eV at +1. The results include those changes, while the structures and any other state's energy are the first cell's. Counting from the valence-band top, the first cell alone gave (+1/0) shallow, about 0.024 eV from the conduction-band bottom by a hydrogen-like model. A still larger cell might move the formation energy by up to as much again, either way.", "The level (+1/0) is shallow: no deeper state of its electron was found by a search that began in PBEsol, and a hydrogen-like model with a calculated band mass of 0.23 free-electron masses binds it by roughly 0.024 eV.", "At a charge of +1, it has 1 Ga at 2.28 Å, 3 In at 2.50 Å and 3 O at 2.77 Å, where O had 1 Ga at 1.96 Å, 3 In at 2.19 Å and 3 O at 2.74 Å.", "At a charge of −1 the extra electrons spread widely from each of the search's usual starting structures that settled in PBEsol, whose conduction band lies too low. So four distorted starting structures were relaxed again at a k-point where that band lies 1.38 eV higher. None gave a settled structure with those electrons localised in the gap. A DX centre isn't ruled out.", "The levels on the other site are only for information, and are from r²SCAN's energies in the first supercell, counted from HSE06's valence-band top. On O1 it costs 0.64 eV more in mid-gap, and has (+1/0) shallow, about 0.024 eV from the conduction-band bottom by a hydrogen-like model.", "Cl₂ and O₂ are taken as no richer than at 1000 K and 1 bar, and all else is at 0 K. With the Fermi level less than 0.97 eV above the valence-band top its energy is below zero, so it would form until it had pushed the Fermi level back. The supercell's shape and volume were held, and the strain around this Cl reaches its images, so the formation energies may be too high or too low."]}, "run_times": {"this_property": ["Our DFT code, r²SCAN single point, 3 runs: from 6 s (10 atoms, 98 k-points) to 31 s (90 atoms, 1 k-point, charged cell) on 4 vCPUs (Intel Xeon), summing to 44 s.", "Our DFT code, HSE06 single point with band energies (10 atoms, 98 k-points, bands at 5 k-points): 22 s on 16 vCPUs (AMD EPYC).", "Our DFT code, r²SCAN single point with band energies (10 atoms, 243 k-points, bands at 4 k-points): 4 s on 4 vCPUs (AMD EPYC 9R05).", "Our DFT code, r²SCAN DFPT Γ-point phonons, permittivity and Born charges with their ground state (10 atoms, 192 k-points, further k-points of its own for the field's response): 4 s on one H100 GPU.", "pydefect, finite-size charge corrections, 19 runs: 2 to 3 s each on 4 vCPUs (AMD EPYC), summing to 41 s.", "Its runs, timed or not, include those on the perfect crystal, and any on an element, but not those behind its hull of competing phases."]}}